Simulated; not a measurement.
{"film": "amorphous InGaZnO₄ of low density (4.75 g/cm³)", "atoms_in_a_cell": {"In": 24, "Ga": 24, "Zn": 24, "O": 96}, "method": "Plane-wave PAW calculations in our DFT code, on periodic amorphous cells of about 72 metal atoms, which a learned potential quenched and r²SCAN relaxed. The other methods are single points there, and the nuclei are at rest. DD-PBE0 has 1/ε∞ of exact exchange, and HISS is a double range-separated hybrid. DD-RSH-CAM has Thomas and Fermi's range here, counting the d shells, which isn't fitted to ε(q) as the published method's is. In the gaps that share is 0.337 and that range 1.24 Å⁻¹, while for ε∞ DD-PBE0's share is 1.11 over r²SCAN's ε∞ of the cell. The structures are from the one k-point (¼, ¼, ¼), and the levels and masses from a 2×2×2 mesh that includes Γ. Permittivities are by perturbation theory, with the field on a shifted 2×2×2 mesh. The middle of the smooth cutoff is at 540 eV, or 510 in the hybrids and 570 in TASK, and the ageing's trials were at 330.", "film's_making": "The film is modelled by 8 cubic, periodic and stoichiometric cells of 168 atoms, with no surface and no hydrogen of their own. A learned potential cooled each from a melt, at 10 K/ps from 1,900 to 700 K, in a swollen box that it then released, which left it less dense, with wider voids. r²SCAN relaxed the cells to zero pressure, though a cube keeps a shear stress of about 1 GPa, and aged them: it put a vacancy (neutral, and +2) or a proton at each O, or a hydride beside each metal atom, relaxed, undid that and relaxed again, and kept any form that was over 0.04 eV lower with no O–O or metal–metal bond. A wider search can still find lower ones. A sputtered or ALD film isn't made so, and its structure may differ.", "definitions": "The gap is from the highest filled level to the lowest empty one. The former is a localised tail state, so it isn't a Tauc gap. An edge's zero is the electrostatic potential within 0.5 Å of the O nuclei, less the free atom's, as a mean. It depends on the PAW datasets, so only changes between films in one method mean anything. Those aren't band offsets, since the zero moves with O's neighbours, as a core level does. The mass is the mean of three at the conduction band's minimum, with no carriers. The ions' part is harmonic and at fixed strain, and one soft mode can raise it greatly, so a film's is its cells' median. A metal atom is bonded to each O within 2.65 Å for In, 2.4 for Ga and 2.5 for Zn. The number of atoms that a state is spread over is the inverse of the sum of their shares' squares. Bragg strength is the mean of the three largest |⟨exp(ik·r)⟩|², and crystal-like atoms are counted by Steinhardt's q₆, each for the more ordered of the cations and the anions. A cell that passed 0.35 or 25% was dropped.", "known_errors": "In one cell of InGaZnO₄, Γ alone gave gaps within 0.05 eV (1.1%) of this mesh's in r²SCAN, TASK, HSE06, PBE0, DD-RSH-CAM and G₀W₀, and finer meshes raised r²SCAN's ε∞ by 0.4%. G₀W₀'s gap there, at Γ, was 21% wider from HSE06 than from r²SCAN. Before any ageing, eight cells of InGaZnO₄ that were three times as large had mean gaps at Γ 11 ± 4% narrower in r²SCAN and 7 ± 2% in HSE06 than eight of this size (with standard errors). So the gap isn't converged in size, probably since a larger cell holds a deeper tail state. In r²SCAN those cells were 1.3 ± 0.8% denser, and their mean bonds 0.1 to 0.2% longer. For ten cells drawn at random across the films, r²SCAN in VASP (at 600 eV, with its own PAW datasets) gave gaps at Γ 1.2 to 2.7% narrower than our DFT code's, and pressures of 0.8 to 1.1 GPa, which our DFT code's stiffnesses turn into 0.8 to 1.2% more volume. With harder datasets, at 750 eV and Γ alone, one of them had −0.6 GPa.", "lab_check": "Against measured films, r²SCAN's densities of InGaZnO₄, In₂O₃ and Ga₂O₃ were 2.3% off and the peaks of six bond lengths 0.9% (root mean squares), within our bars of 5 and 2%. Ten measured gaps, of eight compositions from In:Ga:Zn 1:0:1 to Ga₂O₃, were compared with the nearest of ours. On average HSE06's were 21% too narrow, which misses our bar of 15%, r²SCAN's 56%, TASK's 25% and those of G₀W₀ on r²SCAN 6%, while HISS's were 8% too wide, DD-PBE0's 9% and DD-RSH-CAM's 34%. A measured gap is an extrapolated onset, which leaves out the tail states that set these. HSE06's changes with composition were off by 18% of the measured changes (0.14 eV), within our bar of 50%. With no bar set, for InGaZnO₄ and Ga₂O₃ the root of DD-PBE0's ε∞ was 3 to 5% under the refractive index at 620 to 980 nm, and that ε∞ with the ions' part was 1 and 10% over the static permittivity. The masses and edges weren't checked.", "cell": 7, "structure_in_r²SCAN": {"cube's_side_Å": 13.7357, "positions_Å": ["In 1.378 3.336 1.002", "In 4.093 3.719 12.043", "In 1.787 12.462 8.400", "In 8.331 10.996 1.548", "In 11.137 11.171 4.374", "In 2.993 12.356 4.915", "In 2.097 2.171 9.000", "In 4.541 12.348 13.430", "In 5.914 6.598 4.046", "In 7.565 13.147 12.958", "In 10.858 8.354 9.764", "In 10.533 7.884 6.209", "In 4.258 1.889 1.109", "In 0.128 6.354 1.675", "In 13.101 0.985 13.632", "In 13.349 3.281 4.194", "In 11.787 2.006 9.089", "In 9.766 4.970 8.262", "In 1.773 11.578 12.045", "In 1.761 6.991 7.945", "In 1.006 9.125 10.052", "In 4.129 4.675 8.560", "In 0.919 10.467 2.839", "In 9.791 2.127 6.904", "Ga 8.620 1.528 10.502", "Ga 6.277 5.681 0.521", "Ga 12.805 6.223 9.652", "Ga 6.753 3.801 3.142", "Ga 0.042 6.549 5.311", "Ga 3.846 1.511 6.499", "Ga 10.331 12.627 10.351", "Ga 9.320 5.067 0.198", "Ga 11.805 12.829 7.817", "Ga 10.333 6.101 2.831", "Ga 10.582 9.922 12.804", "Ga 9.735 1.873 0.082", "Ga 9.888 2.731 3.425", "Ga 3.147 6.081 13.680", "Ga 1.626 5.530 10.730", "Ga 13.700 8.877 13.535", "Ga 2.221 1.186 11.882", "Ga 12.019 3.844 1.484", "Ga 10.750 13.215 2.271", "Ga 8.580 5.351 5.248", "Ga 6.790 3.854 9.716", "Ga 13.124 11.680 0.184", "Ga 6.634 3.443 6.449", "Ga 4.057 9.640 3.735", "Zn 7.202 2.825 12.976", "Zn 5.324 1.153 11.222", "Zn 7.888 0.880 2.199", "Zn 5.479 12.348 2.553", "Zn 9.954 4.133 11.170", "Zn 3.418 6.714 5.495", "Zn 5.558 1.093 4.230", "Zn 10.689 12.927 13.037", "Zn 10.060 10.668 7.188", "Zn 13.202 4.108 7.417", "Zn 8.712 8.667 4.027", "Zn 13.558 0.023 10.735", "Zn 11.569 6.809 12.628", "Zn 2.711 9.387 0.469", "Zn 5.170 8.464 0.853", "Zn 11.628 0.568 5.190", "Zn 13.064 3.524 11.822", "Zn 8.311 8.090 1.017", "Zn 0.095 0.169 3.340", "Zn 12.320 8.361 3.877", "Zn 1.849 9.658 6.277", "Zn 0.378 0.920 6.831", "Zn 3.737 3.992 3.320", "Zn 2.044 13.241 1.485", "O 4.662 4.968 0.054", "O 11.978 12.910 0.898", "O 9.903 1.056 1.986", "O 2.292 4.245 9.578", "O 7.920 1.260 0.237", "O 2.699 13.360 12.712", "O 8.980 2.588 12.021", "O 1.400 9.042 7.987", "O 11.498 0.833 7.159", "O 10.499 7.621 3.823", "O 8.149 2.734 2.856", "O 2.378 0.601 7.382", "O 7.735 9.282 2.534", "O 13.146 7.159 13.553", "O 7.579 4.616 13.530", "O 12.245 10.073 0.008", "O 1.629 7.285 5.837", "O 5.786 13.190 11.966", "O 2.574 5.138 12.200", "O 9.578 1.672 8.963", "O 4.635 8.133 4.608", "O 6.669 13.682 3.235", "O 3.573 1.950 10.779", "O 10.730 11.469 11.755", "O 10.723 8.414 11.788", "O 13.089 3.231 0.064", "O 13.676 7.056 3.541", "O 6.609 7.462 0.309", "O 4.139 9.594 1.911", "O 12.003 13.177 3.679", "O 10.268 5.512 12.457", "O 2.510 11.482 6.706", "O 11.684 2.822 3.017", "O 4.623 11.402 3.994", "O 11.751 5.660 1.728", "O 12.909 8.081 9.919", "O 13.552 5.303 11.088", "O 2.794 2.742 2.386", "O 2.272 9.926 4.360", "O 3.459 2.946 7.530", "O 1.599 11.164 10.015", "O 4.185 5.409 4.338", "O 12.719 10.171 3.522", "O 0.368 1.707 11.853", "O 10.202 3.531 0.809", "O 11.242 3.606 7.638", "O 9.203 9.610 0.185", "O 1.001 8.851 1.355", "O 3.615 7.781 13.608", "O 0.011 5.791 8.158", "O 13.624 12.927 7.652", "O 5.233 4.505 10.456", "O 2.689 2.429 13.342", "O 6.132 4.219 8.004", "O 0.636 0.940 1.549", "O 9.795 9.725 5.358", "O 13.604 1.376 4.974", "O 3.434 10.713 12.989", "O 0.873 9.612 12.141", "O 6.369 5.410 2.358", "O 11.130 1.051 12.943", "O 5.716 1.930 6.040", "O 9.789 11.774 2.900", "O 9.138 12.477 0.311", "O 8.486 3.715 6.676", "O 4.016 13.520 1.446", "O 10.425 11.869 8.711", "O 1.601 0.290 10.025", "O 1.930 7.193 10.050", "O 1.032 11.564 0.971", "O 12.521 7.790 5.860", "O 9.761 4.697 3.945", "O 5.378 2.256 13.026", "O 7.833 7.003 4.636", "O 10.112 8.937 8.009", "O 11.187 11.974 6.244", "O 8.509 4.485 9.826", "O 13.568 4.721 5.593", "O 3.791 0.555 4.941", "O 6.833 4.527 4.904", "O 11.603 3.298 10.641", "O 3.648 6.291 7.428", "O 9.508 6.174 6.628", "O 9.143 6.395 1.447", "O 0.082 4.170 2.430", "O 6.417 11.905 0.792", "O 11.851 13.708 9.887", "O 13.605 12.712 12.443", "O 1.897 5.455 1.107", "O 0.068 2.379 8.199", "O 1.506 12.550 3.428", "O 6.834 2.045 10.284", "O 5.342 2.655 2.877", "O 10.957 6.240 9.454", "O 8.859 13.506 11.107", "O 10.018 1.646 4.929"], "greatest_shear_stress_from_being_held_cubic_GPa": 1.4}, "network_in_r²SCAN": {"percent_of_atoms_by_their_number_of_bonds": {"In": {"4": 8, "5": 71, "6": 21}, "Ga": {"4": 75, "5": 25}, "Zn": {"3": 12, "4": 88}, "O": {"3": 69, "4": 31}}, "bonds'_quartiles_Å": {"In–O": [2.084, 2.128, 2.212], "Ga–O": [1.829, 1.86, 1.892], "Zn–O": [1.916, 1.979, 2.024]}, "percent_of_linked_polyhedra_that_share": {"a corner": 80, "an edge": 19, "a face": 0}, "radius_of_a_cell's_widest_void_to_the_nuclei_Å": 4.4, "Bragg_strength": 0.15, "percent_of_crystal-like_atoms": 1, "mean_Bader_charges_e": {"In": 1.93, "Ga": 1.94, "Zn": 1.31, "O": -1.3}}, "edge_states_in_HSE06": {"highest_filled": {"atoms_that_it_is_spread_over": 10, "percent_on": {"In": 4, "Ga": 1, "Zn": 9, "O": 86}}, "lowest_empty": {"atoms_that_it_is_spread_over": 144, "percent_on": {"In": 23, "Ga": 11, "Zn": 15, "O": 51}}}, "warnings_on_these_values": ["permittivities: soft_polar_mode"], "values": {"gap, in eV": {"r²SCAN": 1.6, "TASK": 2.6, "HSE06": 2.69, "HISS": 3.55, "DD-PBE0": 4.22, "DD-RSH-CAM": 4.95, "G₀W₀ on r²SCAN": 3.32}, "valence edge against a reference at the O atoms, in eV": {"r²SCAN": -10.24, "TASK": -10.73, "HSE06": -11.04, "HISS": -12.03, "DD-PBE0": -12.07, "DD-RSH-CAM": -12.84}, "conduction edge against a reference at the O atoms, in eV": {"r²SCAN": -8.64, "TASK": -8.13, "HSE06": -8.35, "HISS": -8.48, "DD-PBE0": -7.85, "DD-RSH-CAM": -7.89}, "electron's effective mass, in m₀": {"r²SCAN": 0.296, "TASK": 0.355, "HSE06": 0.317}, "optical permittivity ε∞": {"r²SCAN": 3.43, "DD-PBE0": 3.02}, "ions' part of the static permittivity": {"r²SCAN": 6.1}, "density, in g/cm³": {"r²SCAN": 4.83}, "mean In–O bond, in Å": {"r²SCAN": 2.155}, "mean Ga–O bond, in Å": {"r²SCAN": 1.88}, "mean Zn–O bond, in Å": {"r²SCAN": 1.981}, "mean number of bonds of In": {"r²SCAN": 5.12}, "mean number of bonds of Ga": {"r²SCAN": 4.25}, "mean number of bonds of Zn": {"r²SCAN": 3.88}, "mean number of bonds of O": {"r²SCAN": 3.31}}, "ageing_in_r²SCAN": {"trials": 455, "of_which_lowered_the_cell": 7, "lower_forms_taken": 6, "each_cell's_fall_in_energy_eV": [1.14], "like_trials_afterwards_at_random_sites": 24, "falls_of_over_0.04_eV_in_those": []}, "note_on_the_runs": "A run of the ageing, or of its test, holds dozens to hundreds of relaxations, of which only the longest gives the steps and atoms below. A figure in a warning there is one run's.", "run_times": ["anneals by molecular dynamics, and relaxations with a learned potential, and not DFT, 7 runs (168 atoms): 103 to 1,117 s each on one shared H100.", "r²SCAN relaxation of the atoms and the volume, in our DFT code, 2 runs (168 atoms): 10 to 11 s each on one H200.", "r²SCAN relaxations that age the cell, in our DFT code, 2 runs (167 to 169 atoms): 574 to 1,220 s each on one H200.", "permittivities by perturbation theory, in r²SCAN and then DD-PBE0, in our DFT code (168 atoms): 219 s on one H200.", "single points in r²SCAN, TASK, HSE06, HISS, DD-PBE0, DD-RSH-CAM, with the search for lower states, in our DFT code (168 atoms): 231 s on one H200.", "G₀W₀ on r²SCAN, in our DFT code (168 atoms): 48 s on one H200.", "effective masses by perturbation theory, in r²SCAN, TASK and HSE06, in our DFT code (168 atoms): 27 s on one H200.", "r²SCAN relaxations that test the cell's ageing, in our DFT code (167 atoms): 97 s on one H200."]}